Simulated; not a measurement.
{"formula": "CsTbCdSe3", "space_group": "Cmcm", "property": "the band gap in the modified Becke–Johnson potential, a semilocal stand-in for a hybrid", "method": {"name": "the mBJ potential, starting from the crystal as relaxed in r²SCAN+rVV10", "program": "VASP 6.6.1", "run_in": "mBJ", "in_general": "Tran and Blaha's potential (2009) is made for gaps. It is self-consistent on the ground state's structure and magnetic order, without spin–orbit coupling. In our tests against measured gaps, it erred by 0.2 eV without bias for 29 common s–p semiconductors, where r²SCAN was 0.55 too low. mBJ averaged 0.7 too low for wide-gap insulators, 0.4 for empty d shells and 1.3 for copper(I). Open d shells can be far off. VASP gives the potential and its levels, and our own scripts find the band edges.", "caveats": ["The authors of mBJ fitted its two parameters to the measured band gaps of 23 solids, and this crystal may have been among them.", "Our PAW files hold the 4f electrons of Tb in the core, as those of a trivalent ion, so its 4f moments and levels are left out unless a method treats that shell by name."]}, "values": {"band_gap_in_mBJ_in_eV": 3.14, "excess_of_the_least_direct_gap_over_the_band_gap_in_mBJ_in_eV": 0.08}, "structure": {"cell": {"a": 4.254, "b": 15.818, "c": 11.094}, "sites": [["Cs", "4c", 0, 0.257, 0.25], ["Tb", "4a", 0, 0, 0], ["Cd", "4c", 0, 0.5427, 0.25], ["Se", "4c", 0, 0.9405, 0.25], ["Se", "8f", 0, 0.3787, 0.5449]], "relaxed_in": "r²SCAN+rVV10", "starting_structure": "a measured one from the Crystallography Open Database"}, "notes_on_the_results": {"notes": ["Band gap in mBJ, by VASP, on the structure that r²SCAN+rVV10 gave: 3.14 eV, indirect, from Γ to the zone-boundary point k = (0, 1, 0). The least direct gap is 3.22 eV, at Γ. Here k is in the reciprocal axes of the conventional cell.", "The potential's strength c, which follows from the cell's mean of |∇ρ|/ρ, is 1.27. Becke and Johnson's own potential has c = 1.", "Band gap in r²SCAN+rVV10 itself, by our DFT code in the ground state: 2.61 eV, indirect, from Γ to the zone-boundary point k = (0, 1, 0)."]}, "run_times": {"this_calculation": ["VASP, mBJ ground state and band-edge search (12 atoms, 24 k-points): 2.8 min on 16 vCPUs (AMD EPYC)."]}}